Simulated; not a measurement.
{"formula": "PbS", "space_group": "Pnma", "property": "phonon spectrum", "method": {"name": "harmonic phonons by finite displacements in r²SCAN+rVV10", "program": "The DFT code for the forces and phonopy 4.13 for the interpolation, with our own scripts for the force constants and sums", "known_error": "In our tests of r²SCAN on insulators without moments, the highest optical frequency at Γ, without any longitudinal shift, was typically 1.3% from the measured one (91 crystals) and the entropy at 298 K 1.2% (62), with nine in ten within about 6 and 4%, but one soft polar mode was 30% too low."}, "notes": ["The force constants are from frozen waves at 10 distinct wavevectors, on a superlattice that is at least 11 Å across.", "The LO–TO splitting is from Born charges and ε∞ found by perturbation theory with r²SCAN.", "The sums over the modes are given whether or not the crystal survives to each temperature, and leave out anharmonicity and thermal expansion.", "An instability between the calculated wavevectors could be missed, as could a weak one to a uniform strain.", "The Debye temperature is that of a Debye spectrum with the same mean frequency, and can lie far from the usual one, which rests on the sound waves.", "The dispersion's lines are in the reciprocal axes of the conventional cell, and run from Γ up to the wave that doubles the primitive cell. A point with * is interpolated, which is least sure for the lowest branches, and can make a real mode imaginary. At ζ = 0 the longitudinal modes have their shift for that direction.", "Wavevectors q are in the reciprocal axes of the conventional cell.", "The vibrations are calculated without spin–orbit coupling, which can shift them with such heavy atoms.", "The remaining notes are on the crystal's structure and ground state.", "Without spin–orbit coupling, the gap in r²SCAN+rVV10 of a compound of Pb, Bi or Po can be far wider than the real one, as it is in PbTe and Bi₂Te₃.", "With spin–orbit coupling a gap in r²SCAN+rVV10 is usually too narrow, so it needn't be nearer the real one than the gap without."], "caution": "Some of these results are doubtful; see the notes after them.", "values": {"has_imaginary_modes": false, "highest_frequency_cm-1": 262, "optical_frequencies_at_gamma_cm-1": [14, 25, 40, 44, 46, 49, 53, 64, 81, 99, 106, 124, 130, 158, 161, 165, 174, 182, 191, 220, 262], "frequencies_at_zone_boundary_cm-1": {"q = (1/2, 0, 0)": [11, 11, 16, 16, 37, 37, 43, 43, 48, 48, 73, 73, 103, 103, 128, 128, 160, 160, 172, 172, 208, 208, 260, 260], "q = (0, 1/2, 1/2)": [43, 43, 45, 45, 53, 53, 60, 60, 61, 61, 69, 69, 116, 116, 120, 120, 172, 172, 172, 172, 182, 182, 229, 229], "q = (0, 0, 1/2)": [43, 43, 46, 46, 51, 51, 53, 53, 87, 87, 96, 96, 172, 172, 203, 203, 206, 206, 206, 206, 239, 239, 254, 254], "q = (0, 1/2, 0)": [44, 44, 45, 45, 51, 51, 56, 56, 90, 90, 100, 100, 173, 173, 199, 199, 204, 204, 205, 205, 243, 243, 255, 255], "q = (1/2, 1/2, 0)": [44, 44, 44, 44, 53, 53, 53, 53, 95, 95, 95, 95, 192, 192, 192, 192, 204, 204, 204, 204, 250, 250, 250, 250], "q = (1/2, 0, 1/2)": [45, 45, 46, 46, 50, 50, 51, 51, 89, 89, 96, 96, 183, 183, 203, 203, 204, 204, 207, 207, 242, 242, 251, 251], "q = (1/2, 1/2, 1/2)": [47, 47, 47, 47, 54, 54, 54, 54, 66, 66, 66, 66, 118, 118, 118, 118, 172, 172, 172, 172, 212, 212, 212, 212]}, "dispersion_cm-1": {"(ζ, 0, 0)": {"ζ = 0": [0, 0, 0, 14, 25, 40, 45, 46, 49, 53, 64, 81, 99, 106, 124, 130, 158, 161, 170, 174, 191, 220, 259, 262], "ζ = 1/8*": [3, 4, 8, 15, 24, 40, 45, 46, 49, 52, 65, 80, 99, 106, 124, 130, 158, 161, 170, 174, 193, 219, 259, 262], "ζ = 1/4*": [7, 9, 12, 22, 22, 41, 45, 46, 47, 50, 67, 79, 100, 105, 125, 130, 159, 161, 171, 174, 197, 217, 259, 261], "ζ = 3/8*": [9, 12, 13, 20, 30, 42, 43, 44, 47, 49, 70, 76, 102, 104, 126, 129, 159, 160, 171, 173, 203, 213, 260, 261], "ζ = 1/2": [11, 11, 16, 16, 37, 37, 43, 43, 48, 48, 73, 73, 103, 103, 128, 128, 160, 160, 172, 172, 208, 208, 260, 260]}, "(0, ζ, 0)": {"ζ = 0": [0, 0, 0, 14, 25, 40, 44, 46, 49, 53, 64, 81, 106, 124, 130, 158, 161, 165, 174, 182, 191, 220, 242, 262], "ζ = 1/8*": [11, 16, 24, 26, 28, 35, 44, 51, 55, 65, 65, 72, 131, 138, 138, 165, 168, 173, 182, 190, 191, 222, 239, 260], "ζ = 1/4*": [29, 30, 35, 36, 37, 47, 53, 55, 68, 72, 81, 82, 152, 158, 167, 174, 186, 188, 190, 197, 213, 231, 237, 257], "ζ = 3/8*": [40, 40, 42, 44, 44, 51, 55, 60, 82, 86, 94, 95, 169, 175, 180, 191, 196, 198, 204, 208, 235, 241, 244, 258], "ζ = 1/2": [44, 44, 45, 45, 51, 51, 56, 56, 90, 90, 100, 100, 173, 173, 199, 199, 204, 204, 205, 205, 243, 243, 255, 255]}, "(0, 0, ζ)": {"ζ = 0": [0, 0, 0, 14, 25, 40, 44, 46, 49, 53, 64, 83, 99, 106, 130, 158, 161, 165, 174, 182, 191, 219, 241, 262], "ζ = 1/8*": [11, 16, 26, 29, 35, 39, 40, 46, 55, 65, 67, 78, 115, 127, 152, 166, 168, 170, 179, 186, 192, 223, 242, 260], "ζ = 1/4*": [24, 29, 39, 40, 41, 43, 47, 58, 69, 72, 79, 84, 151, 163, 167, 178, 183, 187, 189, 193, 212, 231, 245, 257], "ζ = 3/8*": [36, 40, 45, 46, 48, 48, 50, 59, 81, 83, 91, 93, 170, 174, 184, 193, 200, 203, 204, 204, 229, 238, 250, 256], "ζ = 1/2": [43, 43, 46, 46, 51, 51, 53, 53, 87, 87, 96, 96, 172, 172, 203, 203, 206, 206, 206, 206, 239, 239, 254, 254]}}, "density_of_states": {"bin_width_cm-1": 20, "percent_of_modes": [1, 7, 25, 9, 7, 1, 4, 3, 11, 12, 7, 7, 6, 0]}, "mean_frequency_cm-1": 125, "mean_frequency_by_element_cm-1": {"Pb": 63, "S": 186}, "debye_temperature_of_the_mean_frequency_K": 239, "widest_gap_cm-1": 0, "zero_point_energy_meV_per_atom": 23.2, "vibrational_free_energy_meV_per_atom": {"50 K": 21, "100 K": 14, "200 K": -15, "298 K": -55, "600 K": -221, "1000 K": -501}, "vibrational_entropy_J_per_K_mol_atoms": {"50 K": 9.1, "100 K": 19.7, "200 K": 34.2, "298 K": 43.6, "600 K": 60.7, "1000 K": 73.4}, "isochoric_heat_capacity_J_per_K_mol_atoms": {"50 K": 11.8, "100 K": 18.6, "200 K": 22.9, "298 K": 24.0, "600 K": 24.7, "1000 K": 24.9}, "isochoric_specific_heat_at_298_K_J_per_g_K": 0.2, "mean_on_site_force_constant_N_per_m": {"Pb": 65, "S": 69}, "rms_displacement_along_one_axis_at_298_K_Å": {"Pb": 0.131, "S": 0.124}, "rms_displacement_along_one_axis_at_0_K_Å": {"Pb": 0.04, "S": 0.058}, "rms_displacement_by_axis_at_298_K_Å": {"Pb": {"a": 0.128, "b": 0.129, "c": 0.137}, "S": {"a": 0.123, "b": 0.12, "c": 0.13}}}, "measured": ["Measured on PbS (cubic, Fm-3m): Debye temperature 227 K (single crystal).", "Measured on PbS (NaCl type, Fm-3m): Debye temperature 225 K (calorimetric).", "Measured on PbS (cubic NaCl, Fm-3m): Debye temperature 225 K (calorimetric, three-dimensional Debye fit, 50 K to room temperature).", "Measured on PbS (Fm-3m): heat capacity 11.83 cal/(mol K), or 24.75 J/(K·mol of atoms) (298 K).", "Measured on PbS (Fm-3m): heat capacity 49.4 J/(mol K).", "Measured on PbS (Fm-3m): heat capacity 11.82 cal/(mol K) (298 K).", "Measured on PbS (Fm-3m): highest zone-centre phonon 65.04 cm⁻¹ (300 K, zone-centre TO phonon).", "Measured on PbS (Fm-3m): standard entropy 91.2 J/(mol K) (298.15 K, evaluated compilation).", "Measured on PbS (cubic, Fm-3m): standard entropy 91.3 J/(mol K) (298 K)."], "structure": {"cell": {"a": 11.773, "b": 4.202, "c": 4.236}, "sites": [["Pb", "4c", 0.1254, 0.25, 0.137], ["S", "4c", 0.3566, 0.25, 0.0793]], "relaxed_in": "r²SCAN+rVV10", "starting_structure": "a calculated one from the Materials Project"}, "ground_state": {"method": "r²SCAN+rVV10", "program": "dft", "energy_above_hull_meV_per_atom": 14, "magnetic_order": "none"}, "notes_on_the_results": {"notes": ["The optical frequencies at Γ are without the shift of the longitudinal modes, which takes none above the highest.", "The zone's boundary is listed only where a wave doubles the cell. The softest mode there has 87% of its kinetic energy on Pb and 13% on S, and moves the atoms mostly along c.", "The spectrum has no gap wider than 6 cm⁻¹.", "The displacements are rough, since they rest on long waves that slide layers, chains or molecules past one another.", "The remaining notes are on the crystal's structure and ground state.", "Started from a learned potential's guess instead, DFT relaxes the crystal into another form, with space group Fm-3m and 26.22 Å³ per atom, which is 14 meV per atom lower.", "The crystal lies 14 meV per atom above another structure of this formula, a measured one (COD 9013402) in space group Fm-3m."]}, "run_times": {"this_property": ["r²SCAN+rVV10 single point (8 atoms, 128 k-points): 13 s on 4 vCPUs (AMD EPYC).", "r²SCAN+rVV10 single point, 46 runs: from 7 s (8 atoms, 128 k-points) to 35 s (32 atoms, 32 k-points) on 16 vCPUs (AMD EPYC), summing to 13 min.", "r²SCAN DFPT permittivity and Born charges with their ground state (8 atoms, 120 k-points, further k-points of its own for the field's response): 33 s on 16 vCPUs (AMD EPYC).", "phonopy, phonon spectrum and thermal properties from given force constants (8 atoms): 2 s on 4 vCPUs (Intel Xeon).", "phonopy, phonon density of states from given force constants (8 atoms): 1 s on 4 vCPUs (Intel Xeon).", "phonopy, phonon dispersion from given force constants (8 atoms): 1 s on 4 vCPUs (Intel Xeon).", "Together these used 3.6 vCPU-hours."]}}